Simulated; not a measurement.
{"what": "The passage of one Au atom through hexagonal bilayer SiO₂ with no defect.", "series": ["Metals through hexagonal bilayer SiO₂ with no defect (the metal changes)", "Au through openings in hexagonal bilayer SiO₂ (the opening changes)", "Au through sheets with no defect (the sheet changes)"], "method": "Plane-wave PAW DFT in our DFT code, with a smooth cutoff about 540 eV, Gaussian smearing of 0.01 eV, a dipole correction and a search for lower electronic states at each minimum and top. Structures, and every value that names no other method, are from r²SCAN+rVV10 on Γ alone, at its own lattice constant. The values of HSE06+rVV10, rev-vdW-DF2, RPBE are single points at those structures, and not their own minima or saddles. HSE06's rVV10 has our DFT code's own fitted damping. RPBE has no dispersion. The periodic cell is neutral, with one guest, and the sheet free-standing, with no substrate, metal film or field. Energies are static, with no zero-point or thermal terms, and with collinear spin and no spin–orbit coupling.", "search": "The learned potential PET-MAD-S 1.6 proposed the structures: it dropped the atom on up to ten spots of each face (or of one, where they're alike) and put it at 16 random places in the sheet, all within 3.2 Å of the cell's middle, and relaxed 2 ways through, of which 1 had its minima relaxed in DFT. The minima and tops given here were then relaxed in r²SCAN+rVV10, with every atom free and the cell fixed, the tops by a climbing elastic band. The atom was also dropped on any of the usual sites that those lacked in r²SCAN+rVV10 itself. The path is the lowest over all those hops, which may be joined through copies by symmetry. Hops that looked far lower than the highest weren't climbed. No path was tried on which the atom stays behind in place of one of the sheet's, so a lower route may exist.", "lab_check": "The barriers are unchecked, as we found no measured one for a metal's passage through a known opening. Against related measurements, mostly on supported sheets or bulk crystals, r²SCAN+rVV10 missed two of our marks. Taking a top under the free atom's energy plus 0.3 eV as passable, it gave 4 of 5 reported outcomes (3 of them inferred with DFT's help), but not the only one that was blocked, Au at bilayer silica. For K on graphene it gave a binding 46% (0.46 eV) stronger, and a height just over 7% lower, than those on graphite, against marks of 25% and 7%. It met our marks on 6 bond lengths in graphene's holes (1.2% off on average; 4 are EXAFS fits of N-doped carbon powders) and on adatoms' sites and magnetism (5 of 6 right, but not Co's site).", "known_errors": "The search can miss a lower path or minimum. A second one, with other random starts and twice the effort, moved 5 of 58 random cases' barriers by over 0.1 eV: one down by 0.4 eV (53%), and four up by 8 to 14%. Another learned potential led DFT to a barrier over 0.1 eV lower in 2 of 27 (by 4 to 5%), and to such a deeper minimum in 1 of 28 (by 7% of its binding). Cells about twice as large moved 10 barriers by 0.05 eV on average (1.5% of their mean, but 45% of the smallest), and their binding energies by up to 7%, though the cases that depend most on the k-mesh weren't among them. In 4 cases VASP, on the same structures, differed by up to 0.02 eV in the barrier (at most 8%) and up to 0.13 eV in the binding energy (29% of that one).", "definitions": "A minimum counts if the guest has pulled none of the sheet's atoms from its place, or else only where no other was found. A landing is the lowest such one that an atom dropped from that side relaxed into, which can lie within the sheet, or at which the proposed paths stopped at over 2.6 Å from the middle on that side, if the way from there has the same top. A barrier is the path's top over that landing, so it leaves out the energy to get away again afterwards. The binding energy is the free atom's and the empty sheet's, less that of the deepest minimum that counts, which needn't lie on the path. A height is over the sheet's middle plane, as that lies about the atom. The solid metal is fcc Au.", "empty_sheet": {"cell": "Si28O56", "unstrained_lattice_constant_A": 5.262, "faces_are_alike": true, "widest_straight_channel_radius_to_the_nuclei_A": 2.62, "cell_moment_muB": {"r²SCAN+rVV10": 0.0, "HSE06+rVV10": 0.0, "rev-vdW-DF2": 0.0, "RPBE": 0.0}, "highest_filled_and_lowest_empty_level_from_the_upper_vacuum_eV": {"r²SCAN+rVV10": [-8.43, -2.34], "HSE06+rVV10": [-9.31, -2.25]}}, "free_atom_moment_muB": {"r²SCAN+rVV10": 1.0, "HSE06+rVV10": 1.0, "rev-vdW-DF2": 1.0, "RPBE": 1.0}, "outcome": "A trap lies on the path, out of which the atom has to climb about 0.9 eV in r²SCAN+rVV10, more than the barrier from above.", "energies": {"barrier_from_above_eV": {"r²SCAN+rVV10": 0.48, "HSE06+rVV10": 0.64, "rev-vdW-DF2": 0.61, "RPBE": 1.11}, "binding_energy_eV": {"r²SCAN+rVV10": 0.75, "HSE06+rVV10": 0.37, "rev-vdW-DF2": 0.34, "RPBE": -0.81}, "top_over_the_free_atom_eV": {"r²SCAN+rVV10": 0.16, "HSE06+rVV10": 0.46, "rev-vdW-DF2": 0.47, "RPBE": 1.44}, "top_over_the_deepest_minimum_eV": {"r²SCAN+rVV10": 0.91, "HSE06+rVV10": 0.83, "rev-vdW-DF2": 0.8, "RPBE": 0.63}, "deepest_minimum_over_the_solid_metal_eV": {"r²SCAN+rVV10": 3.07}, "top_over_the_solid_metal_eV": {"r²SCAN+rVV10": 3.97}}, "agreement": {"barrier_from_above": "The 4 functionals span 0.63 eV (131% of r²SCAN+rVV10's value), and agree on the sign.", "binding_energy": "The 4 functionals span 1.56 eV (208% of r²SCAN+rVV10's value), and differ in sign.", "top_over_the_free_atom": "The 4 functionals span 1.28 eV (800% of r²SCAN+rVV10's value), and agree on the sign."}, "landing_from_above": {"height_A": 4.0, "nearest_neighbours_A": {"O": [3.21, 3.22, 3.22, 3.22, 3.22, 3.23], "Si": [3.86, 3.86, 3.86, 3.87, 3.87, 3.87]}, "guest_hirshfeld_moment_muB": 0.86, "guest_bader_charge_e": 0.01, "largest_move_of_a_sheet_atom_A": 0.01, "cell_moment_muB": {"r²SCAN+rVV10": 1.0, "HSE06+rVV10": 1.0, "rev-vdW-DF2": 1.0, "RPBE": 1.0}, "highest_filled_and_lowest_empty_level_from_the_upper_vacuum_eV": {"r²SCAN+rVV10": [-5.92, -4.7], "HSE06+rVV10": [-5.95, -4.18]}}, "deepest_minimum": {"height_A": 0.0, "nearest_neighbours_A": {"O": [3.08, 3.08, 3.08, 3.08, 3.08, 3.08], "Si": [3.44, 3.44, 3.44, 3.44, 3.44, 3.44]}, "guest_hirshfeld_moment_muB": 0.64, "guest_bader_charge_e": -0.02, "largest_move_of_a_sheet_atom_A": 0.04, "cell_moment_muB": {"r²SCAN+rVV10": 1.0, "HSE06+rVV10": 1.0, "rev-vdW-DF2": 1.0, "RPBE": 1.0}, "highest_filled_and_lowest_empty_level_from_the_upper_vacuum_eV": {"r²SCAN+rVV10": [-6.49, -5.56], "HSE06+rVV10": [-6.72, -5.09]}}, "top_of_the_path": {"height_A": 2.36, "nearest_neighbours_A": {"O": [2.74, 2.74, 2.74, 2.74, 2.74, 2.74], "Si": [3.15, 3.15, 3.15, 3.15, 3.15, 3.15]}, "guest_hirshfeld_moment_muB": 0.61, "guest_bader_charge_e": -0.02, "largest_move_of_a_sheet_atom_A": 0.11, "cell_moment_muB": {"r²SCAN+rVV10": 1.0, "HSE06+rVV10": 1.0, "rev-vdW-DF2": 1.0, "RPBE": 1.0}, "highest_filled_and_lowest_empty_level_from_the_upper_vacuum_eV": {"r²SCAN+rVV10": [-5.26, -4.4], "HSE06+rVV10": [-5.49, -3.96]}, "energy_of_bending_the_sheet_alone_eV": 0.2}, "path": {"about": "From above to below, in r²SCAN+rVV10. Energies count from the landing from above, and the images' include the smearing's entropy.", "steps": [{"minimum_eV": 0.0, "height_A": 4.0, "nearest_neighbours_A": {"O": [3.21, 3.22, 3.22, 3.22, 3.22, 3.23], "Si": [3.86, 3.86, 3.86, 3.87, 3.87, 3.87]}}, {"hop": "climbed", "top_eV": 0.48, "images_height_A": [4.0, 3.15, 2.36, 1.81, 1.15, 0.55, 0.0], "images_eV": [0.0, 0.21, 0.48, 0.32, -0.04, -0.33, -0.43], "images_cell_moment_muB": [1.0, 1.0, 1.0, 1.0, 1.0, 1.0, 1.0]}, {"minimum_eV": -0.43, "height_A": 0.0, "nearest_neighbours_A": {"O": [3.08, 3.08, 3.08, 3.08, 3.08, 3.08], "Si": [3.44, 3.44, 3.44, 3.44, 3.44, 3.44]}}, {"hop": "a copy of another by symmetry", "top_eV": 0.48, "images_height_A": [-0.0, -0.55, -1.15, -1.81, -2.36, -3.15, -4.0], "images_eV": [-0.43, -0.33, -0.04, 0.32, 0.48, 0.21, 0.0], "images_cell_moment_muB": [1.0, 1.0, 1.0, 1.0, 1.0, 1.0, 1.0]}, {"minimum_eV": 0.0, "height_A": -4.0, "nearest_neighbours_A": {"O": [3.21, 3.22, 3.22, 3.22, 3.22, 3.23], "Si": [3.86, 3.86, 3.86, 3.87, 3.87, 3.87]}}]}, "structures": {"about": "Cartesian positions in Å, from r²SCAN+rVV10, of the guest and of 24 of the sheet's atoms about its way.", "cell": [[13.155, 4.557, 0.0], [-10.524, 9.114, 0.0], [0.0, 0.0, 18.0]], "empty": ["Si 0.00 3.04 1.61", "O 0.00 3.04 0.00", "Si 0.00 3.04 -1.61", "Si 2.63 1.52 1.61", "O 2.63 1.52 0.00", "Si 2.63 1.52 -1.61", "O 1.32 2.29 2.15", "O 1.31 2.26 -2.15", "O 2.62 0.00 2.15", "O 2.65 0.00 -2.15", "O -1.31 2.27 2.15", "O -1.32 2.29 -2.15", "Si -2.63 -1.52 1.61", "Si -2.63 -1.52 -1.61", "Si 0.00 -3.04 1.61", "O 0.00 -3.04 0.00", "Si 0.00 -3.04 -1.61", "O -1.31 -2.27 2.15", "O -1.32 -2.29 -2.15", "Si -2.63 1.52 -1.61", "O -2.64 0.00 2.15", "O -2.62 0.00 -2.15", "O 1.32 -2.29 2.15", "O 1.31 -2.26 -2.15"], "landing_from_above": ["Au 0.01 0.00 4.00", "Si 0.00 3.04 1.61", "O 0.00 3.04 0.00", "Si 0.00 3.04 -1.61", "Si 2.63 1.52 1.61", "O 2.63 1.52 0.00", "Si 2.63 1.52 -1.61", "O 1.32 2.29 2.15", "O 1.30 2.26 -2.15", "O 2.64 0.00 2.15", "O 2.66 0.00 -2.15", "O -1.32 2.28 2.15", "O -1.33 2.30 -2.15", "Si -2.63 -1.52 1.61", "Si -2.63 -1.52 -1.61", "Si 0.00 -3.04 1.61", "O 0.00 -3.04 0.00", "Si 0.00 -3.04 -1.61", "O -1.32 -2.28 2.15", "O -1.33 -2.30 -2.15", "Si -2.63 1.52 -1.61", "O -2.64 0.00 2.15", "O -2.61 0.00 -2.15", "O 1.32 -2.28 2.15", "O 1.30 -2.26 -2.15"], "deepest_minimum": ["Au 0.00 0.00 0.00", "Si 0.00 3.04 1.61", "O 0.00 3.08 0.00", "Si 0.00 3.04 -1.61", "Si 2.64 1.52 1.61", "O 2.67 1.54 0.00", "Si 2.64 1.53 -1.61", "O 1.32 2.28 2.14", "O 1.31 2.28 -2.15", "O 2.65 0.00 2.15", "O 2.65 0.00 -2.14", "O -1.32 2.29 2.14", "O -1.33 2.29 -2.15", "Si -2.64 -1.52 1.61", "Si -2.63 -1.52 -1.62", "Si 0.00 -3.04 1.61", "O 0.00 -3.08 0.00", "Si 0.00 -3.04 -1.61", "O -1.32 -2.29 2.14", "O -1.32 -2.29 -2.15", "Si -2.64 1.52 -1.62", "O -2.64 0.00 2.14", "O -2.64 0.00 -2.15", "O 1.32 -2.28 2.15", "O 1.32 -2.27 -2.14"], "top_of_the_path": ["Au 0.00 0.00 2.37", "Si -0.01 3.06 1.61", "O -0.01 3.04 0.01", "Si 0.00 3.04 -1.61", "Si 2.64 1.54 1.61", "O 2.63 1.52 0.01", "Si 2.63 1.52 -1.61", "O 1.36 2.37 2.16", "O 1.31 2.28 -2.14", "O 2.73 0.01 2.16", "O 2.64 0.00 -2.14", "O -1.37 2.36 2.16", "O -1.32 2.28 -2.14", "Si -2.64 -1.54 1.61", "Si -2.63 -1.52 -1.61", "Si 0.01 -3.06 1.61", "O 0.01 -3.04 0.01", "Si 0.00 -3.04 -1.61", "O -1.36 -2.37 2.16", "O -1.32 -2.28 -2.14", "Si -2.63 1.52 -1.61", "O -2.73 -0.01 2.16", "O -2.63 0.00 -2.14", "O 1.37 -2.36 2.16", "O 1.32 -2.27 -2.14"]}, "run_times": ["relaxation with r²SCAN+rVV10 in our DFT code (12 atoms): 12 s on 8 vCPUs (AMD EPYC).", "starting structures, relaxed by the learned potential PET-MAD-S 1.6 (84 atoms): 62 s on 4 vCPUs (AMD EPYC).", "r²SCAN+rVV10 relaxations in our DFT code, with searches for lower electronic states, 7 runs (84 to 85 atoms): 29 to 93 s each on 16 vCPUs (AMD EPYC).", "a search for resting places and paths, by the learned potential PET-MAD-S 1.6 (85 atoms): 285 s on 8 vCPUs (AMD EPYC).", "r²SCAN+rVV10 climbing elastic band in our DFT code, with a search for lower electronic states at its top (85 atoms): 294 s on 16 vCPUs (AMD EPYC).", "single points in our DFT code, with searches for lower electronic states, by r²SCAN+rVV10, rev-vdW-DF2, RPBE, 5 runs (1 to 85 atoms): 37 to 104 s each on 16 vCPUs (AMD EPYC).", "HSE06+rVV10 single point in our DFT code, started from r²SCAN+rVV10's, with searches for lower electronic states, 5 runs (1 to 85 atoms): 15 to 38 s each on one H200.", "single points in our DFT code, with searches for lower electronic states, by r²SCAN+rVV10 (84 atoms): 23 s on 16 vCPUs (AMD EPYC).", "r²SCAN+rVV10 relaxation of the solid metal in our DFT code (1 atoms): 9 s on 8 vCPUs (AMD EPYC)."]}